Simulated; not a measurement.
{"step": "MoH2(EtCp)* → MoH2* + (EtCp)*", "abbreviations": {"EtCp": "ethylcyclopentadienyl, C7H9"}, "face": "Mo(110)", "about": "Part of a network of reactions for the thermal atomic layer deposition of Mo on itself. The slab was cut from the crystal at rev-vdW-DF2's lattice (a = 3.149 Å), and is 6.7 Å thick, with its lowest 50% of atoms held. In rev-vdW-DF2's tests of this slab with Cl, CO and an adatom, a finer k-mesh than the energies' moved an energy of adsorption by up to 0.03 eV (1.5%), a wider cell (where the site was the same) by 0.02 eV (0.8%), and more held layers by 0.02 eV (0.9%), where the percentages are of those energies' mean size. ", "method": "Plane-wave PAW DFT in our DFT code. rev-vdW-DF2 made the structures and vibrations, from starts that learned potentials proposed, and r²SCAN+rVV10, optB88-vdW and RPBE are single points on those structures. optB88-vdW is close kin to rev-vdW-DF2, so their agreement shows little, and RPBE has no dispersion, so it binds large fragments too weakly. A star marks what is adsorbed. Each fragment is alone in its cell on a clean face, where a film that grows is crowded and rough. Energies are electronic, with no zero-point energy unless they say so. The slab is Mo64, with its lowest 32 atoms held, in a cell of 1.12 nm² by 27.5 Å, with a dipole correction. Its k-mesh is 2×2 shifted for structures and 3×3 for energies, which are extrapolated from a Gaussian smearing of 0.2 eV. Each energy had a search for lower electronic states. rev-vdW-DF2's also tested for a magnet, and the other methods have spin only where it found one. Wavenumbers are with the slab held still, so by the reduced mass the stretch of a bond to one of its atoms is too low, by up to about half where that atom is much the lighter. Reactants and products are each at their lowest found, and apart, from runs that aren't among those timed here. Atoms count as bonded within 1.22 times the sum of their covalent radii plus 0.1 Å, and hollows of different stacking aren't told apart.", "search": "The learned potential PET-MAD began 64 scans, and refined the lowest, which it also tried at 24 other places. Another learned potential climbed from 32 copies of the lowest tops. DFT tried 3 of the lowest paths, and a lower one may exist. Moves between sites and conformers are taken to be faster than the step. One calculator jumped between all these structures, which is the likely cause of any warning on its trajectory's energy.", "known_errors": ["Against 15 barriers of small molecules on Ru, Rh, Ir and NiAl, derived from measurements (three are those of functionals that match molecular beams, one of them RPBE), the mean absolute error was 0.41 eV (46% of the mean size) in rev-vdW-DF2, 0.50 (55%) in r²SCAN+rVV10, 0.35 (39%) in optB88-vdW and 0.16 (18%) in RPBE. On average rev-vdW-DF2 put the 7 from the gas 0.56 eV (77%) too low, the 5 splittings on the surface 0.29 eV (31%) too low and the 3 recombinations 0.28 eV (22%) too high. In rev-vdW-DF2, 29 differences between them of over 0.2 eV (0.87 on average) were 58% off, and 86% had the right sign. So rev-vdW-DF2 missed our pass mark (0.2 eV and 25%, with differences under 50% off and 85% right in sign). RPBE met it. Trends between faces are barely tested. No measured case had a halogen, a precursor or a large ligand, or was on Mo or a silicide.", "In all 26 whole reactions that were checked against tabulated enthalpies (of metal halides, carbonyls and RuO₄), all four methods put the way from the gaseous precursor to the film too far uphill, by a mean 1.6 to 1.9 eV a molecule (47% to 57% of the mean size). Their spread doesn't show this error, and how it's shared among the steps is unknown.", "A random 162 steps were searched again on PET-MAD alone, about three times as hard and from another seed. In rev-vdW-DF2 its top was over 0.1 eV lower (about 14% of a typical barrier) in 24, and that much higher in 11. Only 10 of the lower ones were converged saddles that lead to the products, and those were at most 0.5 eV lower.", "As a test of the program alone, VASP made r²SCAN+rVV10 single points on the same structures for 1099 steps of smaller fragments without spin. Its barriers differed from our DFT code's by a mean 0.004 eV (0.6% of their mean size), and by at most 0.03."], "outcome": "The top is a saddle that was converged on DFT's forces, with a negative curvature along its mode. DFT relaxations from its two sides gave the structures before and after it. Those could stop at 0.05 eV/Å, so either may be a shelf and no true minimum. It's the highest point of a path of several stages, not all of which DFT followed.", "top_above_the_reactants_eV": {"rev-vdW-DF2": 1.51, "r²SCAN+rVV10": 1.61, "optB88-vdW": 1.61, "RPBE": 2.2, "range": "0.69 eV, 40% of their mean size (0.10 eV without RPBE)"}, "reaction_energy_eV": {"rev-vdW-DF2": 0.08, "r²SCAN+rVV10": 0.16, "optB88-vdW": 0.15, "RPBE": 0.51, "range": "0.43 eV, 191% of their mean size (0.08 eV without RPBE)", "signs": "agree"}, "rates": {"about": "By transition-state theory, at kT/h over the highest in free energy of the top and the two sides, with no tunnelling, diffusion or count of equivalent paths. Where two fragments meet, a constant is per site, and is to be multiplied by both coverages. The adsorbate's atoms vibrate harmonically on a rigid slab, with imaginary modes and those under 50 cm⁻¹ raised to that, which understates the entropy of what is loosely bound.", "°C": [200, 300, 400], "forward": {"rev-vdW-DF2_zero_point_change_to_the_top_eV": -0.23, "rev-vdW-DF2_prefactor_over_the_top_at_300_°C_per_s": "1.6e+12", "log10_rate_constant_per_s": {"rev-vdW-DF2": [-1.6, 0.9, 2.7], "r²SCAN+rVV10": [-2.6, 0.1, 2.0], "optB88-vdW": [-2.7, 0.0, 1.9], "RPBE": [-8.9, -5.1, -2.4], "range": [7.3, 6.0, 5.1], "range_without_RPBE": [1.1, 0.9, 0.8]}}, "backward": {"rev-vdW-DF2_zero_point_change_to_the_top_eV": -0.15, "rev-vdW-DF2_prefactor_over_the_top_at_300_°C_per_s": "2.6e+12", "log10_rate_constant_per_s": {"rev-vdW-DF2": [-1.4, 1.1, 2.8], "r²SCAN+rVV10": [-1.5, 1.0, 2.7], "optB88-vdW": [-1.7, 0.8, 2.6], "RPBE": [-4.1, -1.2, 0.9], "range": [2.7, 2.3, 1.9], "range_without_RPBE": [0.3, 0.3, 0.2]}}}, "in_rev-vdW-DF2": {"apart": {"MoH2(EtCp)*": "Mo to 4 Mo; H to 2 Mo (×2)", "MoH2*": "Mo to 4 Mo; H to 1 Mo (×2)", "(EtCp)*": "C to 1 Mo; C to 2 Mo (×4)"}, "along_the_path": {"before": {"eV_against_the_top_on_the_structures_mesh": -0.47, "parting_Mo1–C16_Å": 2.22, "bonded": "Mo to 3 Mo; C to 1 Mo (×2); C to 2 Mo; C to 3 Mo; H to 1 Mo (×2)"}, "top": {"eV_against_the_top_on_the_structures_mesh": 0.0, "parting_Mo1–C16_Å": 2.31, "bonded": "Mo to 4 Mo; C to 1 Mo (×2); C to 2 Mo; C to 3 Mo; H to 1 Mo (×2)"}, "after": {"eV_against_the_top_on_the_structures_mesh": -1.24, "parting_Mo1–C16_Å": 4.03, "bonded": "Mo to 4 Mo; C to 1 Mo (×2); C to 2 Mo (×3); H to 1 Mo; H to 2 Mo"}}, "at_the_top": {"bonds_to_the_slab_Å": {"Mo1–Mo(s)": [2.31, 2.49, 3.15, 3.2], "C9–Mo(s)": [2.34], "C10–Mo(s)": [2.32, 2.41], "C12–Mo(s)": [2.33, 2.5, 2.65], "C14–Mo(s)": [2.35], "H18–Mo(s)": [1.88], "H19–Mo(s)": [1.88]}, "own_bonds_Å": {"C2–C6": 1.52, "C6–C9": 1.52, "C9–C10": 1.49, "C10–C12": 1.52, "C12–C14": 1.47, "Mo1–C16": 2.31, "C9–C16": 1.49, "C14–C16": 1.45, "Mo1–H18": 1.9, "Mo1–H19": 2.13}, "bader_charge_e": -1.49, "bader_charges_e": {"Mo1": 0.46, "C2": 0.02, "C6": 0.07, "C9": -0.16, "C10": -0.33, "C12": -0.34, "C14": -0.2, "C16": -0.21}, "work_function_eV": {"clean": 4.84, "with_it": 3.9}, "d_band_centre_of_the_bonded_atoms_when_clean_eV": -0.21, "largest_move_of_a_slab_atom_Å": 0.16, "wavenumbers_cm-1": "100i 76 90 107 120 127 151 209 226 249 267 311 320 336 381 403 410 461 507 602 647 716 724 741 763 844 866 882 917 950 998 1004 1026 1052 1083 1135 1158 1185 1246 1272 1290 1306 1321 1354 1366 1394 1418 1426 2747 2753 2840 2860 2919 2927 2958 3001 3094", "structure_Å": "Mo1 0.00 0.00 1.90; C2 -1.14 -5.53 3.18; H3 -2.18 -5.82 2.98; H4 -0.79 -6.11 4.05; H5 -0.50 -5.86 2.33; C6 -0.97 -4.04 3.42; H7 -1.40 -3.80 4.42; H8 0.11 -3.80 3.49; C9 -1.59 -3.07 2.43; C10 -3.01 -3.21 1.99; H11 -3.60 -4.01 2.48; C12 -3.61 -1.82 1.89; H13 -4.65 -1.63 2.24; C14 -2.59 -0.90 2.44; H15 -2.88 0.05 2.90; C16 -1.39 -1.63 2.77; H17 -0.86 -1.41 3.72; H18 -0.82 1.72 1.94; H19 1.30 -1.63 1.49; Mo(s) -2.40 -0.95 0.09; Mo(s) 0.36 -1.15 -0.07; Mo(s) -0.62 1.57 0.08; Mo(s) 2.11 1.54 0.05; Mo(s) -1.51 -3.61 0.16; Mo(s) -4.18 -3.60 0.02; Mo(s) -5.15 -1.03 0.08"}}, "run_times": ["a search for a fragment's poses with the learned potential PET-MAD (83 atoms): 532 s on 16 vCPUs (AMD EPYC).", "a search for a step's saddles with the learned potential PET-MAD (83 atoms): 6,520 s on 16 vCPUs (Intel Xeon).", "rev-vdW-DF2 search for a saddle and its ends in our DFT code, with the learned potential PET-MAD choosing the steps (83 atoms): 5,019 s on 16 vCPUs (Intel Xeon).", "rev-vdW-DF2 relaxation of a slab in our DFT code (64 atoms): 29 s on 16 vCPUs (AMD EPYC).", "rev-vdW-DF2 single point on a slab in our DFT code, with a search for lower electronic states, 3 runs (64 to 83 atoms): 26 to 469 s each on 16 vCPUs (AMD EPYC).", "r²SCAN+rVV10 single point on a slab in our DFT code, with a search for lower electronic states, 2 runs (64 to 83 atoms): 130 to 191 s each on 16 vCPUs (AMD EPYC).", "optB88-vdW single point on a slab in our DFT code, with a search for lower electronic states, 2 runs (64 to 83 atoms): 57 to 62 s each on 16 vCPUs (AMD EPYC).", "RPBE single point on a slab in our DFT code, with a search for lower electronic states, 2 runs (64 to 83 atoms): 35 to 47 s each on 16 vCPUs (AMD EPYC).", "searches for saddles and their ends with a learned potential, and not DFT (83 atoms): 35 s on one shared H100.", "rev-vdW-DF2 force constants of an adsorbate by finite differences in our DFT code, 4 runs (83 atoms): 343 to 1,547 s each on 16 vCPUs (AMD EPYC, Intel Xeon)."]}